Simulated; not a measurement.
{"formula": "MgMnRh2", "space_group": "P4/mmm", "property": "plasma frequency and Fermi velocity", "method": {"name": "r²SCAN", "program": "The DFT code and BoltzTraP2 26.3.1", "known_error": "In our tests on 28 metals, its plasma frequencies missed the measured ones by 13% in the median and were mostly too high, most of all in the magnets Fe and FeSn, at 1.7 and 2.6 times the measured."}, "notes": ["BoltzTraP2 interpolated the bands from 2662 irreducible k-points. The sums over the Fermi surface are at 300 K, without spin–orbit coupling, averaged over magnetic domains. The plasma frequency is Drude's, unscreened. All electrons are taken to have one mean free path λ, which isn't calculated. Correlations that make electrons heavier are left out.", "These are the figures of the magnetic order that is given, and can change much with that order.", "The remaining notes are on the crystal's structure and ground state.", "r²SCAN can give a metal moments that are too large, or that the real one lacks, and can choose the wrong order."], "structure": {"cell": {"a": 4.311, "c": 3.054}, "sites": [["Mg", "1a", 0, 0, 0], ["Mn", "1c", 0.5, 0.5, 0], ["Rh", "2e", 0, 0.5, 0.5]], "relaxed_in": "r²SCAN", "starting_structure": "a calculated one from the Open Quantum Materials Database"}, "values": {"plasma_frequency_eV": 3.74, "rms_fermi_velocity_1e5_m_per_s": 3.74, "resistivity_times_mean_free_path_1e-16_ohm_m2": 14.5, "lowest_plasma_frequency_eV": 3.73, "highest_plasma_frequency_eV": 3.77, "resistivity_times_mean_free_path_along_best_axis_1e-16_ohm_m2": 14.3, "resistivity_times_mean_free_path_along_worst_axis_1e-16_ohm_m2": 14.9}, "ground_state": {"method": "r²SCAN", "program": "dft", "energy_above_hull_meV_per_atom": 0, "magnetic_order": "antiferromagnetic"}, "notes_on_the_results": {"notes": ["The plasma frequency is 3.73 eV in the ab plane and 3.77 along c, with a root mean square of 3.74. On their own k-mesh, these sums have 0.54 states per eV and atom at the Fermi level.", "The resistivity times λ is 14.3 × 10⁻¹⁶ Ω m² in the ab plane and 14.9 along c, with a harmonic mean of 14.5."]}, "run_times": {"this_property": ["r²SCAN single point with band energies, 18 runs (16 atoms, 1,024 k-points, spin-polarised): from 64 s (bands at 64 k-points) to 1.9 min (bands at 320 k-points) on 16 vCPUs (AMD EPYC), summing to 26 min.", "BoltzTraP2, band interpolation and Boltzmann transport, 5 runs (16 atoms, 16 bands): from 3 s (64 irreducible k-points) to 50 s (2,662 irreducible k-points) on 4 vCPUs (AMD EPYC), summing to 71 s.", "Together these used 7.0 vCPU-hours."]}}